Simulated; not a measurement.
{"formula": "LaPd2Au", "space_group": "R-3m", "property": "electric field gradients and quadrupole couplings", "method": {"name": "r²SCAN", "program": "our DFT code", "known_error": "These runs use's own PAW data, which differ from the ground state's."}, "notes": ["The gradients are for atoms at rest. Vzz is the tensor's principal value of largest size. A coupling is the size of eQVzz/h, for the isotope's tabulated quadrupole moment Q (Stone, IAEA, INDC(NDS)-0833, 2021).", "Spin–orbit coupling is left out, which can move the gradients at and beside Au. In our tests it moved some heavy elements' by next to nothing, and Bi's in Bi₂Se₃ by over half."], "caution": "Some of these results are doubtful; see the notes after them.", "structure": {"cell": {"a": 4.633, "c": 13.729}, "sites": [["La", "3a", 0, 0, 0], ["Pd", "6c", 0, 0, 0.2099], ["Au", "3b", 0, 0, 0.5]], "relaxed_in": "r²SCAN", "starting_structure": "a calculated one from the Alexandria database"}, "values": {"sites": {"La": {"Vzz_1e21_V_per_m2": -11.0, "asymmetry": 0.0, "isotope": "139La", "quadrupole_coupling_size_MHz": 55.0, "highest_NQR_line_MHz": 11.8}, "Pd": {"Vzz_1e21_V_per_m2": 13.5, "asymmetry": 0.0, "isotope": "105Pd", "quadrupole_coupling_size_MHz": 215, "highest_NQR_line_MHz": 64.5}, "Au": {"Vzz_1e21_V_per_m2": 28.7, "asymmetry": 0.0, "Vzz_axis": "along c", "isotope": "197Au", "quadrupole_coupling_size_MHz": 380, "highest_NQR_line_MHz": 190}}}, "ground_state": {"method": "r²SCAN", "program": "our DFT code", "energy_above_hull_meV_per_atom": 86, "magnetic_order": "none"}, "notes_on_the_results": {"notes": ["By Löwdin's projections in our DFT code, Au's d orbitals hold 9.67 electrons, and dxy + dx²−y² − (dxz + dyz)/2 − dz² is −0.03, with z along the axis of Vzz. These counts move charge from anions to cations, so they compare only between sites with like neighbours, and to about 0.03 electron. A positive imbalance makes Vzz more positive, but uneven p orbitals, which aren't counted, often outweigh it.", "The gradient at Pd is what is left of large parts that cancel. In our repeats of gradients over 0.3 × 10²¹ V/m² that passed our other checks, our DFT code's and VASP's sizes differed by over a quarter at 3 of 36 sites of Pd.", "The gradient at Au is less sure than the known error says. Those of linear gold(I) were 11 to 38% too small, and those of square-planar gold(III) up to 1.9 mm/s off, most of all where the measured one is near zero.", "At La and Pd, a coarser mesh of k-points may change the gradient by up to a quarter, or by 0.04 × 10²¹ V/m² where it is small.", "The remaining notes are on the crystal's structure and ground state.", "Another structure of this formula, one from Alexandria in space group Pmma, lies 63 meV per atom below the crystal."]}, "run_times": {"this_property": ["Our DFT code, r²SCAN single point with electric field gradients (4 atoms, 12,096 k-points): 80 s on 4 vCPUs (Intel Xeon).", "Our DFT code, r²SCAN single point with electric field gradients on a coarser k-mesh as a check (4 atoms, 5,488 k-points): 83 s on 4 vCPUs (Intel Xeon).", "Our DFT code, r²SCAN single point (4 atoms, 14×14×14 k-mesh): 52 s on 4 vCPUs (Intel Xeon).", "Together these used 14 vCPU-minutes."]}}